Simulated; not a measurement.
{"formula": "Cs2HfCl8", "space_group": "C2/m", "property": "band gap", "method": {"name": "HSE06, without phonons or spin–orbit coupling, but for the values that name the coupling", "program": "dft"}, "notes": ["The change that spin–orbit coupling makes to the gap is from HSE06 made self-consistent with it.", "Coordinates of k are in the reciprocal axes of the conventional cell."], "caution": "The crystal's structure or ground state is in some doubt; see the notes after the results.", "structure": {"cell": {"a": 16.596, "b": 7.09, "c": 8.621, "beta": 135.08}, "sites": [["Cs", "4i", 0.2645, 0, 0.7895], ["Hf", "2a", 0, 0, 0], ["Cl", "4i", 0.1655, 0, 0.0446], ["Cl", "4i", 0.4135, 0, 0.3768], ["Cl", "8j", 0.0868, 0.243, 0.2792]], "relaxed_in": "r²SCAN+rVV10", "starting_structure": "a guess, made by putting other elements into a known structure and scaling its cell"}, "values": {"band_gap_eV": 4.14, "gap_type": "indirect, but nearly direct", "valence_top_at": "zone-boundary point k = (1, 0, 0)", "conduction_bottom_at": "zone-boundary point k = (1, 0, −0.5)", "least_direct_gap_eV": 4.16, "least_direct_gap_at": "zone-boundary point k = (0, 0, 0.5)", "band_gap_with_spin_orbit_eV": 4.14, "least_direct_gap_with_spin_orbit_eV": 4.16}, "ground_state": {"method": "r²SCAN+rVV10", "program": "dft", "energy_above_hull_meV_per_atom": 52, "band_gap_eV": 3.07, "band_gap_with_spin_orbit_eV": 3.07, "magnetic_order": "none"}, "notes_on_the_results": {"notes": ["The remaining notes are on the crystal's structure and ground state.", "The crystal's relaxation moved far from the starting structure."], "on_the_method": {"known_error": "In our tests on ten ionic halides to which it gave 4 to 6 eV, HSE06 was 1.1 to 2.6 eV narrower than the measured band gap."}}, "run_times": {"this_property": ["HSE06 single point with band energies, 2 runs (11 atoms): 6 s (12 k-points, bands at 3 k-points) and 8 s (16 k-points, bands at 5 k-points) on 16 vCPUs (AMD EPYC).", "HSE06+SOC single point with band energies (11 atoms, 12 k-points, bands at 3 k-points): 2.2 min on 16 vCPUs (Intel Xeon).", "Together these used 38 vCPU-minutes."]}}